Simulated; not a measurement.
{"material": "amorphous SiO₂/largely crystalline HfO₂ with an oxide layer of 75% Ba and 25% Gd", "family": "dipole layers between amorphous silica and largely crystalline hafnia", "design": {"dopant": "Gd", "codopant": "Ba", "share": 75}, "added_cations_1e14_per_cm2": {"Ba": 5.44, "Gd": 1.81}, "method": "Learned potentials made this structure. NEP89 quenched the two films, and PET-MAD relaxed them, and then, with every mass set to 25 u, melted the middle of the stack at 5000 K, held it at 3200 K for 4.5 ps, cooled it to 1400 K in 9 ps and then to 100 K, and relaxed it. r²SCAN in VASP at 420 eV (PAW, Γ point, dipole correction) then relaxed it for up to 12 steps, towards 0.12 eV/Å. Atoms tagged 0 stayed where the potentials put them, and those tagged 2 moved as one body. A threshold shift is the vacuum step of a blank, which is the same stack with a layer of HfO₂, less this stack's. The learned potential is poor for open 4f shells, so it melted Y in place of Gd, and only the DFT relaxation tells the two apart. There Gd is trivalent, with its 4f electrons held in the core, so their levels are left out of the gap. Our DFT code has no PAW file of Eu, Gd or Yb with 4f in the core, so VASP calculated these cells. The undoped ones are our DFT code's.", "check_against_measurements": "This method missed its check: for six elements, differences between mean shifts were 0.32 V off, where 0.25 was allowed and predicting no change gives 0.44. That supports a large change's direction, and not its size. The other quantities are unchecked. No measured shift was compared for Ba. Measured with Gd alone, in other stacks: about −0.35 V from a cap of unknown dose, though +0.11 V without the gate's silicon overlayer (Caraveo-Frescas et al., Applied Physics Letters, 2012).", "limits": "There is no silicon channel, gate metal or fixed charge, and the layer was put at the interface by hand. The potentials have no explicit long-range electrostatics. PET-MAD's energies favour large dipoles more than r²SCAN's do, so it probably exaggerates differences between layers. The slab's free faces can set its gap. The melt's height is fixed by an assumed volume for each oxide, which the added thickness mostly repeats.", "note": "This is one small glass. Its step scatters from glass to glass by 0.6 to 1.2 V, depending on the layer, so only the mean of many is a prediction. A state's shares are of its weight inside VASP's PAW spheres, and another division would give other shares.", "zero_of_the_shifts": "The blank only adds HfO₂ to HfO₂, which should shift nothing, yet its vacuum step lies 0.26 ± 0.05 V from that of the stack with no layer, for an unknown cause. So the zero of these shifts is unsure by about that much, and those from the blank were mostly more negative than the measured ones.", "threshold_shift_of_all_cells_V": {"mean": -1.005, "standard_error": 0.079, "cells": 126, "mean_from_the_stack_with_no_layer": -0.74}, "r2SCAN": {"vacuum_step_hafnia_less_silica_eV": -1.465, "slab_gap_eV": 4.111, "highest_filled_state_shares": {"O": 0.96, "Si": 0.0, "Hf": 0.02, "Ba": 0.01, "Gd": 0.01}, "lowest_empty_state_shares": {"O": 0.14, "Si": 0.0, "Hf": 0.85, "Ba": 0.0, "Gd": 0.0}, "threshold_shift_V": -0.035, "largest_force_left_eV_per_angstrom": 0.066, "dopants": {"Ba": {"effective_coordination_number": 5.61, "oxygen_bond_angstrom": 2.696, "share_of_its_oxygens_on_Si": 0.6, "share_of_its_oxygens_on_Hf": 0.56}, "Gd": {"effective_coordination_number": 5.59, "oxygen_bond_angstrom": 2.271, "share_of_its_oxygens_on_Si": 0.17, "share_of_its_oxygens_on_Hf": 0.83}}, "Si_O_Si_bridges": 42, "oxygens_on_one_Si": 12, "O_O_bonds": 0}, "structure_from_the_learned_potentials": {"cell_angstrom": [10.5, 10.5, 30.0], "elements": "O Si O O O O Si O O O Si O O O Si O O Si O Si O Si O O O Si O Si Si O Si Si O O O O Si O O O O O Si O O O O O Si Si Si Si O O O O O O O O Si O O Si Si Si O O Si O Si O O Hf O Hf Hf Hf Hf O Hf O Hf Hf O O Hf O Hf O Hf O Hf O O Hf O O O Hf O Hf O O O O O O O O O O Hf O O O O O O O O O O O Hf Hf Hf O Hf O O Hf O O O O Hf O Hf O Hf O O O Ba O Ba O Gd Gd Ba O O O Ba O O Ba Ba O O", "tags": "01010000100110100100010101110100001000111101111011010101101111101001001111221122122112121211222211111221222112212122211112221221111212111222212111111111111111111", "positions_angstrom": [[2.121, 7.28, 5.428], [6.435, 8.406, 10.129], [10.264, 1.556, 8.163], [1.253, 1.654, 17.611], [2.691, 8.242, 7.918], [8.355, 8.876, 6.983], [4.831, 10.38, 6.312], [0.05, 10.174, 6.203], [3.318, 3.426, 11.29], [6.27, 8.581, 8.551], [0.687, 0.964, 6.94], [1.878, 7.626, 12.555], [1.272, 2.477, 10.214], [10.127, 7.461, 5.8], [0.817, 8.196, 11.526], [0.096, 8.623, 8.215], [5.405, 4.219, 6.578], [6.036, 5.38, 10.239], [1.073, 3.748, 7.768], [0.381, 2.865, 8.923], [3.674, 9.359, 5.734], [8.554, 3.753, 10.749], [3.021, 3.514, 5.905], [5.888, 6.95, 10.711], [0.8, 4.905, 5.444], [2.52, 2.681, 17.381], [7.248, 4.568, 14.626], [1.863, 2.887, 11.683], [0.868, 6.426, 6.012], [1.141, 3.894, 12.705], [1.425, 3.586, 6.193], [3.498, 0.993, 8.535], [4.831, 1.484, 5.838], [4.603, 10.494, 7.905], [7.925, 8.42, 10.723], [6.742, 6.724, 6.821], [9.913, 8.779, 6.753], [4.023, 2.496, 8.137], [3.457, 0.609, 10.091], [2.068, 1.475, 12.522], [8.108, 10.274, 12.453], [2.702, 3.962, 18.451], [6.857, 8.356, 7.065], [5.497, 4.501, 11.495], [4.586, 3.011, 13.603], [9.738, 3.779, 9.651], [7.502, 4.753, 10.008], [1.055, 6.288, 7.631], [4.726, 3.13, 12.025], [8.367, 3.77, 13.817], [1.317, 7.613, 8.521], [8.274, 8.623, 12.326], [0.813, 2.128, 5.79], [7.351, 8.035, 13.477], [2.126, 0.716, 7.682], [4.002, 10.104, 12.604], [9.85, 8.048, 12.33], [6.137, 9.443, 6.069], [8.175, 2.16, 10.977], [1.182, 7.435, 10.12], [4.558, 0.264, 11.269], [0.981, 10.103, 14.081], [5.335, 1.701, 11.475], [5.452, 5.758, 7.192], [8.503, 1.314, 12.329], [3.242, 7.932, 6.4], [4.287, 6.706, 6.585], [5.564, 9.586, 10.754], [4.372, 2.923, 6.594], [5.309, 5.519, 8.798], [0.918, 0.322, 12.629], [7.92, 2.165, 13.604], [0.559, 2.253, 20.316], [9.431, 8.623, 20.464], [2.619, 3.408, 22.55], [4.369, 4.822, 23.036], [3.265, 8.274, 17.082], [9.686, 3.854, 20.259], [4.369, 10.07, 23.05], [6.123, 5.934, 22.756], [6.138, 8.452, 20.502], [9.618, 3.404, 22.554], [0.869, 4.82, 23.036], [2.514, 8.276, 20.36], [8.373, 2.553, 19.311], [2.619, 0.682, 22.754], [0.284, 6.752, 17.849], [4.368, 8.696, 24.522], [1.053, 0.58, 19.381], [7.865, 3.447, 24.509], [4.431, 0.348, 18.838], [5.817, 4.627, 18.427], [9.62, 2.154, 24.138], [2.618, 8.656, 22.566], [4.365, 3.45, 24.507], [0.87, 10.068, 23.05], [3.917, 1.883, 17.345], [0.512, 7.553, 19.876], [9.702, 10.209, 19.104], [1.202, 4.489, 14.651], [2.649, 5.776, 14.456], [7.871, 4.82, 23.04], [0.868, 6.254, 24.567], [7.804, 10.01, 20.926], [4.37, 1.011, 24.567], [6.116, 3.41, 22.552], [6.116, 8.658, 22.567], [0.985, 4.69, 20.958], [10.117, 4.91, 18.629], [0.87, 1.01, 24.568], [0.872, 3.449, 24.507], [4.476, 9.847, 17.056], [2.619, 7.401, 24.146], [4.192, 4.439, 20.72], [7.874, 6.254, 24.57], [9.619, 0.677, 22.759], [6.121, 0.682, 22.756], [2.5, 6.881, 18.657], [7.977, 4.653, 20.948], [7.899, 0.451, 17.055], [1.023, 9.781, 20.972], [9.62, 5.932, 22.752], [9.617, 8.654, 22.565], [4.369, 6.255, 24.566], [4.188, 5.68, 18.884], [7.868, 10.068, 23.052], [6.119, 2.158, 24.137], [0.372, 5.917, 15.872], [2.418, 3.33, 20.488], [7.854, 7.472, 20.301], [4.672, 6.784, 17.203], [2.62, 2.159, 24.136], [2.578, 9.576, 18.828], [2.618, 5.934, 22.751], [6.254, 9.53, 18.848], [1.211, 8.306, 16.807], [7.761, 0.624, 18.985], [7.869, 1.009, 24.572], [9.621, 7.4, 24.146], [0.869, 8.696, 24.522], [6.121, 7.403, 24.147], [4.336, 9.729, 20.807], [7.864, 8.694, 24.523], [4.507, 7.194, 20.217], [4.796, 4.556, 15.474], [3.289, 8.422, 15.113], [3.584, 0.71, 14.775], [5.931, 1.509, 19.451], [1.274, 7.761, 14.651], [6.298, 3.48, 20.23], [7.014, 8.616, 16.375], [8.74, 4.3, 12.289], [9.698, 3.652, 14.783], [2.955, 1.492, 19.849], [4.433, 7.56, 12.918], [0.934, 9.821, 11.355], [2.227, 3.242, 15.857], [9.87, 1.116, 15.657], [8.13, 4.831, 17.077], [8.972, 7.335, 17.541], [10.105, 1.296, 12.603]]}, "structure_after_r2SCAN": {"cell_angstrom": [10.5, 10.5, 30.0], "elements": "O Si O O O O Si O O O Si O O O Si O O Si O Si O Si O O O Si O Si Si O Si Si O O O O Si O O O O O Si O O O O O Si Si Si Si O O O O O O O O Si O O Si Si Si O O Si O Si O O Hf O Hf Hf Hf Hf O Hf O Hf Hf O O Hf O Hf O Hf O Hf O O Hf O O O Hf O Hf O O O O O O O O O O Hf O O O O O O O O O O O Hf Hf Hf O Hf O O Hf O O O O Hf O Hf O Hf O O O Ba O Ba O Gd Gd Ba O O O Ba O O Ba Ba O O", "tags": "01010000100110100100010101110100001000111101111011010101101111101001001111221122122112121211222211111221222112212122211112221221111212111222212111111111111111111", "positions_angstrom": [[2.121, 7.28, 5.428], [6.502, 8.495, 10.121], [10.264, 1.556, 8.163], [1.501, 1.927, 17.475], [2.691, 8.242, 7.918], [8.355, 8.876, 6.983], [4.831, 10.38, 6.312], [0.05, 10.174, 6.203], [3.407, 3.547, 11.178], [6.27, 8.581, 8.551], [0.687, 0.964, 6.94], [2.021, 7.83, 12.477], [1.314, 2.54, 10.193], [10.127, 7.461, 5.8], [0.909, 8.338, 11.47], [0.096, 8.623, 8.215], [5.405, 4.219, 6.578], [6.098, 5.48, 10.206], [1.073, 3.748, 7.768], [0.381, 2.865, 8.923], [3.674, 9.359, 5.734], [8.589, 3.883, 10.684], [3.021, 3.514, 5.905], [5.953, 7.041, 10.689], [0.8, 4.905, 5.444], [2.74, 2.98, 17.231], [7.365, 4.738, 14.522], [1.951, 3.039, 11.614], [0.868, 6.426, 6.012], [1.274, 4.088, 12.624], [1.425, 3.586, 6.193], [3.498, 0.993, 8.535], [4.831, 1.484, 5.838], [4.603, 10.494, 7.905], [8.0, 8.519, 10.701], [6.742, 6.724, 6.821], [9.913, 8.779, 6.753], [4.023, 2.496, 8.137], [3.489, 0.639, 10.094], [2.168, 1.636, 12.468], [8.217, 10.424, 12.393], [2.933, 4.274, 18.277], [6.857, 8.356, 7.065], [5.612, 4.589, 11.464], [4.657, 3.152, 13.53], [9.765, 3.83, 9.596], [7.578, 4.914, 9.935], [1.055, 6.288, 7.631], [4.797, 3.244, 11.95], [8.498, 3.94, 13.732], [1.317, 7.613, 8.521], [8.385, 8.776, 12.288], [0.813, 2.128, 5.79], [7.483, 8.21, 13.47], [2.126, 0.716, 7.682], [4.107, 10.227, 12.586], [9.958, 8.21, 12.297], [6.137, 9.443, 6.069], [8.153, 2.31, 10.933], [1.195, 7.471, 10.117], [4.639, 0.365, 11.236], [1.02, 10.3, 13.972], [5.394, 1.814, 11.398], [5.452, 5.758, 7.192], [8.588, 1.47, 12.256], [3.242, 7.932, 6.4], [4.287, 6.706, 6.585], [5.667, 9.704, 10.731], [4.372, 2.923, 6.594], [5.309, 5.519, 8.798], [1.001, 0.495, 12.506], [8.077, 2.322, 13.564], [0.829, 2.574, 20.157], [9.67, 8.953, 20.268], [2.873, 3.747, 22.357], [4.624, 5.161, 22.843], [3.473, 8.571, 16.956], [9.936, 4.151, 20.093], [4.623, 10.408, 22.856], [6.378, 6.273, 22.563], [6.385, 8.802, 20.331], [9.872, 3.743, 22.361], [1.123, 5.158, 22.843], [2.745, 8.59, 20.206], [8.638, 2.854, 19.146], [2.873, 1.021, 22.56], [0.521, 7.044, 17.765], [4.622, 9.034, 24.328], [1.314, 0.898, 19.244], [8.119, 3.786, 24.316], [4.681, 0.672, 18.676], [6.043, 4.97, 18.242], [9.874, 2.492, 23.945], [2.873, 8.995, 22.373], [4.62, 3.789, 24.314], [1.124, 10.407, 22.856], [4.148, 2.199, 17.166], [0.761, 7.867, 19.759], [9.965, 10.551, 18.93], [1.351, 4.755, 14.541], [2.806, 6.007, 14.361], [8.125, 5.159, 22.846], [1.123, 6.593, 24.374], [8.066, 10.348, 20.742], [4.624, 1.35, 24.373], [6.37, 3.749, 22.359], [6.371, 8.996, 22.373], [1.232, 5.008, 20.779], [10.355, 5.196, 18.47], [1.124, 1.349, 24.375], [1.126, 3.787, 24.314], [4.697, 10.132, 16.921], [2.874, 7.74, 23.952], [4.421, 4.8, 20.544], [8.129, 6.593, 24.376], [9.873, 1.016, 22.565], [6.376, 1.021, 22.562], [2.737, 7.179, 18.545], [8.25, 4.98, 20.767], [8.116, 0.764, 16.891], [1.267, 10.097, 20.803], [9.875, 6.271, 22.558], [9.872, 8.992, 22.372], [4.623, 6.594, 24.372], [4.433, 6.021, 18.735], [8.122, 10.406, 22.858], [6.374, 2.497, 23.944], [0.521, 6.172, 15.78], [2.662, 3.662, 20.313], [8.087, 7.819, 20.168], [4.88, 7.097, 17.039], [2.874, 2.497, 23.942], [2.826, 9.887, 18.693], [2.872, 6.273, 22.558], [6.507, 9.862, 18.678], [1.426, 8.585, 16.74], [8.013, 0.941, 18.812], [8.124, 1.348, 24.378], [9.875, 7.739, 23.952], [1.124, 9.034, 24.328], [6.375, 7.742, 23.954], [4.617, 10.095, 20.641], [8.119, 9.033, 24.33], [4.768, 7.554, 20.035], [4.953, 4.733, 15.389], [3.434, 8.692, 15.012], [3.72, 0.924, 14.69], [6.19, 1.829, 19.222], [1.381, 8.028, 14.572], [6.547, 3.803, 20.041], [7.172, 8.943, 16.23], [8.84, 4.451, 12.2], [9.844, 3.9, 14.68], [3.215, 1.829, 19.675], [4.542, 7.693, 12.899], [1.018, 9.961, 11.252], [2.379, 3.519, 15.718], [10.109, 1.398, 15.572], [8.38, 5.209, 16.892], [9.238, 7.699, 17.499], [10.203, 1.483, 12.418]]}, "run_times": ["melt and quench of 2 cells with the learned potential PET-MAD, 64 runs (161 atoms): 1,948 to 7,378 s each on 4 vCPUs (AMD EPYC, Intel Xeon).", "r²SCAN relaxation in VASP, 126 runs (161 atoms): 1,208 to 7,001 s each on 16 vCPUs (AMD EPYC, Intel Xeon).", "HSE06 single point in VASP, 4 runs (161 atoms): 1,937 to 2,268 s each on 16 vCPUs (AMD EPYC)."]}